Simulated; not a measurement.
{"formula": "Cr4RuPd", "space_group": "F-43m", "property": "relaxed structure and formation energy", "method": {"name": "r²SCAN", "program": "dft", "known_error": "On alloys and other crystals with few anions or none in our tests, it missed measured formation enthalpies by 0.05 eV per atom and volumes by 1.5% on average. Its competing phases and elements may have used any of our builds. Put on one zero, their energies agreed within 0.13 meV per atom in nine of ten, but about one magnetic run in fifty ended in another state."}, "notes": ["A learned potential took the relaxation's first steps, and DFT finished it. No distortion of lower symmetry was looked for, except any that an order of spins or orbitals brings, so the crystal may be unstable against one.", "The hull is built from a list of measured and predicted phases of these elements, in the same method. Most of those were relaxed by a learned potential and then loosely by DFT, which in a few left the potential's cell as it was.", "In our tests the cohesive energies of 22 transition metals missed by 0.4 eV per atom on average, and a compound carries its elements' errors in proportion.", "The states at the Fermi level are averaged over about 0.1 eV.", "Our list of phases has no other structure of this formula, so none was compared.", "r²SCAN puts the magnetic metals Cr, Fe and Co too low in energy beside many of their compounds, so one that has been made can seem unstable, most of all where that element is among its competing phases. In our tests, the formation energies of CoSb, Co₂P, Zr₂Co, HfCo₂, FeGe, FeSi and Cr₃Si lay about 0.1 to 0.2 eV per atom above measured ones, but those of Pt's alloys with Cr or Fe (CrPt₃, FePt, FePt₃ and Fe₃Pt) lay about as far below."], "structure": {"cell": {"a": 6.654}, "sites": [["Cr", "16e", 0.6233, 0.6233, 0.6233], ["Ru", "4a", 0, 0, 0], ["Pd", "4c", 0.25, 0.25, 0.25]], "relaxed_in": "r²SCAN", "before_relaxation": {"source": "a calculated one from the Alexandria database", "space_group": "F-43m", "cell": {"a": 6.711}, "sites": [["Cr", "16e", 0.6241, 0.6241, 0.6241], ["Ru", "4a", 0, 0, 0], ["Pd", "4c", 0.25, 0.25, 0.25]]}}, "values": {"formation_energy_eV_per_atom": 0.257, "energy_above_hull_meV_per_atom": 307, "cohesive_energy_eV_per_atom": 3.8, "band_gap_eV": 0.0, "states_at_fermi_level_per_eV_per_atom": 0.53, "unenhanced_sommerfeld_coefficient_mJ_per_K2_per_mol_of_atoms": 1.25, "density_g_per_cm3": 9.37, "volume_Å3_per_atom": 12.28, "magnetic_order": "none", "dimensions_of_bonding": 3, "is_polar": false, "nearest_neighbours_Å": {"Cr–Cr": 2.32, "Cr–Pd": 2.76, "Cr–Ru": 2.76}, "neighbours": {"Cr": "6 Cr (3 at 2.32 and 3 at 2.39 Å), 3 Pd at 2.76 Å and 3 Ru at 2.76 Å [icosahedron]", "Ru": "12 Cr at 2.76 Å and 4 Pd at 2.88 Å", "Pd": "12 Cr at 2.76 Å and 4 Ru at 2.88 Å"}, "lowest_mixture_of_other_formulas": [{"formula": "Cr", "share_of_atoms": 0.5}, {"formula": "CrPd", "space_group": "P4/mmm", "share_of_atoms": 0.333, "formation_energy_eV_per_atom": -0.149, "structure_is_by_analogy": true}, {"formula": "Ru", "share_of_atoms": 0.167}], "energy_above_that_mixture_meV_per_atom": 307}, "notes_on_the_results": {"notes": ["The formation energy is relative to antiferromagnetic bcc Cr, hcp Ru and fcc Pd (ferromagnetic in r²SCAN, unlike the real metal; the moments lower that metal by about 10 meV per Pd atom).", "No lower state came from starting with parallel or opposed spins."]}, "run_times": {"relaxation_and_ground_state": ["The learned potential PET-OMat, first guess at the structure, which DFT may not use (6 atoms): 8 s on 4 vCPUs (Intel Xeon).", "r²SCAN single point, 13 runs: from 6 s (6 atoms, 9×9×9 k-mesh, light settings) to 65 s (12 atoms, 256 k-points, spin-polarised, light settings) on 4 vCPUs (Intel Xeon), summing to 6.2 min.", "r²SCAN single point, 4 runs (12 atoms, spin-polarised, light settings): from 8 s to 20 s (both of those: 432 k-points) on 16 vCPUs, summing to 57 s.", "r²SCAN relaxation (6 atoms, 8×8×8 k-mesh, 5 steps): 10 s on 4 vCPUs (Intel Xeon).", "r²SCAN relaxation, 3 runs (12 atoms): from 22 s (256 k-points, 5 steps) to 3.8 min (216 k-points, spin-polarised, 16 steps) on 16 vCPUs (Intel Xeon), summing to 5.5 min.", "r²SCAN single point with band energies (6 atoms, 9×9×9 k-mesh, bands at 108 k-points): 14 s on 4 vCPUs (Intel Xeon).", "Together these used 2.2 vCPU-hours."]}}